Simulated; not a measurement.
{"formula": "La2PN4", "space_group": "Pnma", "property": "lattice thermal conductivity", "of": {"temperature_K": 300}, "method": {"name": "harmonic phonons by finite displacements in r²SCAN", "program": "Our DFT code for the forces and phonopy 4.13 for the interpolation, with our own scripts for the force constants and sums", "known_error": "In our tests of r²SCAN, 11 of 136 crystals with a measured structure had an imaginary mode, and in 7 crystals whose lowest mode was at 20i to 73i cm⁻¹, VASP's lay within 9 cm⁻¹ of it."}, "notes": ["The electrons are smeared by 0.15 eV, which weakens any anomaly that comes from the Fermi surface.", "The k-points can move a metal's low modes far: in our tests a denser mesh raised one by half in one metal, and made a large imaginary one real in another.", "The spectrum is that of this magnetic state, and weak moments that the real metal lacks could hide an instability."], "caution": "Some of these results are doubtful; see the notes after them.", "structure": {"cell": {"a": 7.135, "b": 5.648, "c": 9.781}, "sites": [["La", "4c", -0.0016, 0.25, 0.1959], ["La", "4c", 0.3426, 0.25, 0.9195], ["P", "4c", 0.2742, 0.25, 0.5799], ["N", "4c", 0.0029, 0.25, 0.9259], ["N", "4c", 0.1759, 0.25, 0.4276], ["N", "8d", 0.2018, 0.0132, 0.6577]], "relaxed_in": "r²SCAN", "starting_structure": "a calculated one from the Alexandria database"}, "values": {"conductivity_W_per_m_K": null}, "ground_state": {"method": "r²SCAN", "program": "our DFT code", "energy_above_hull_meV_per_atom": 26, "magnetic_order": "ferromagnetic", "kind_of_order_is_decided_in_this_method": false}, "notes_on_the_results": {"notes": ["No conductivity was calculated, since the Boltzmann equation needs every phonon to be real.", "The imaginary modes weren't calculated again with more k-points, although too few can make one where the bands are steep.", "There are imaginary modes at 6 of the 8 wavevectors that were calculated. The lowest calculated mode is 83i cm⁻¹ at Γ. It has 81% of its kinetic energy on N and 19% on La. N moves furthest. So in r²SCAN the crystal would distort at 0 K, but that functional can invent such a mode in a magnetic metal. In our test it gave a stable ferromagnet (hcp Co) a mode of about 250i cm⁻¹ in two codes, where PBEsol has a real one at 266 cm⁻¹.", "The remaining notes are on the crystal's structure and ground state.", "The magnetic order is undecided, since the lowest states are too close to rank with confidence. DFT often gives a metal weak moments that the real one lacks, so this one's may not be real.", "The ground state's Fermi level lies about 0.7 eV below a gap of about 2.4 eV, with 4 holes between them for every 28 atoms."]}, "run_times": {"this_property": ["Our DFT code, r²SCAN single point, 110 runs (spin-polarised): from 41 s (28 atoms, 128 k-points) to 3.4 min (56 atoms, 64 k-points) on 16 vCPUs (AMD EPYC), summing to 3.7 h.", "phonopy, phonon spectrum and thermal properties from given force constants (28 atoms): 2 s on 4 vCPUs (AMD EPYC).", "phonopy, phonon density of states from given force constants (28 atoms): 1 s on 4 vCPUs (AMD EPYC).", "Together these used 60 vCPU-hours."]}}